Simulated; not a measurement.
{"formula": "SrCu2F11", "space_group": "I4/mcm", "property": "band gap", "method": {"name": "HSE06, without phonons or spin–orbit coupling", "program": "dft", "known_error": "In our tests on 44 magnetic insulators of 3d metals, HSE06 missed the measured gap, mostly an edge of absorption, by 0.7 eV on average, and was usually too wide."}, "notes": ["Coordinates of k are in the reciprocal axes of the conventional cell.", "The remaining notes are on the crystal's structure and ground state.", "DFT overbinds the F₃⁻ ion. In our test of the free ion, F⁻ and F₂ bind by 1.03 eV in CCSD(T), but by 1.76 in r²SCAN and 1.24 in HSE06. So a crystal that holds it can seem more stable than it is, by about that difference for each ion. In our tests on three salts of Br₃⁻ and I₃⁻, which are measured from the solid halogens, r²SCAN and HSE06 differed by under 0.1 eV, against 0.6 to 0.7 for those of F₃⁻.", "r²SCAN can choose the wrong magnetic order, or give one to a crystal that really has none."], "structure": {"cell": {"a": 8.954, "c": 10.492}, "sites": [["Sr", "4a", 0, 0, 0.25], ["Cu", "8h", 0.2057, 0.7057, 0], ["F", "4d", 0, 0.5, 0], ["F", "8h", 0.3579, 0.8579, 0], ["F", "32m", 0.101, 0.2054, 0.382]], "relaxed_in": "r²SCAN", "starting_structure": "a calculated one from the Alexandria database"}, "values": {"band_gap_eV": 2.44, "gap_type": "direct", "valence_top_at": "zone-boundary point k = (0, 0, 1)", "conduction_bottom_at": "zone-boundary point k = (0, 0, 1)", "least_direct_gap_eV": 2.44, "sizes_of_the_largest_moments_within_atomic_spheres_μB": {"F": 0.5, "Cu": 0.27}}, "ground_state": {"method": "r²SCAN", "program": "dft", "energy_above_hull_meV_per_atom": 115, "band_gap_eV": 1.01, "magnetic_order": "antiferromagnetic"}, "notes_on_the_results": {"notes": ["The conduction bands are as low at the zone-boundary point k = (0.5, 0.5, 0), to within 0.01 eV."]}, "run_times": {"this_property": ["HSE06 single point with band energies (28 atoms, 16 k-points, bands at 5 k-points, spin-polarised): 65 s on 16 vCPUs (AMD EPYC)."]}}